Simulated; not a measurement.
{"formula": "Hg2Br3F", "space_group": "C2/m", "property": "band gap under pressure", "method": {"name": "r²SCAN+rVV10, from cells of slightly less and more volume with the shape and atoms relaxed, at 0 K", "program": "dft", "known_error": "In our tests of r²SCAN on nine mostly stiff crystals without moments, the gap's dE/d ln V was on average 1.0 eV from the measured one and its dE/dP 7 meV per GPa, though a soft crystal's error per GPa can be many times that."}, "notes": ["Its molecules, chains or layers are only weakly bound to one another, so the modulus, and any slope per GPa, is rough.", "The slopes leave out spin–orbit coupling, which can change them.", "The remaining notes are on the crystal's structure and ground state.", "The gap of a halide in r²SCAN+rVV10 is typically 25 to 35% too narrow, by our tests."], "values": {"gap_slope_with_pressure_meV_per_GPa": -317, "gap_slope_with_log_volume_eV": 2.46, "least_direct_gap_slope_with_log_volume_eV": 1.65, "hydrostatic_bulk_modulus_GPa": 7.8}, "structure": {"cell": {"a": 15.659, "b": 4.231, "c": 12.72, "beta": 122.65}, "sites": [["Hg", "4i", 0.2142, 0, 0.3564], ["Hg", "4i", 0.2598, 0, 0.871], ["Br", "4i", 0.1186, 0, 0.9054], ["Br", "4i", 0.1286, 0, 0.4759], ["Br", "4i", 0.4011, 0, 0.8315], ["F", "4i", 0.292, 0, 0.2617]], "relaxed_in": "r²SCAN+rVV10", "starting_structure": "a calculated one from the Alexandria database"}, "ground_state": {"method": "r²SCAN+rVV10", "program": "dft", "energy_above_hull_meV_per_atom": 31, "band_gap_eV": 2.48, "band_gap_with_spin_orbit_eV": 2.42, "magnetic_order": "none"}, "notes_on_the_results": {"notes": ["With 2% less and more volume (steps of 0.02 in ln V), and the shape and atoms relaxed, the pressure changes by +0.16 and −0.15 GPa, which is a bulk modulus of 7.8 GPa. Each 1% of volume changes a by 0.24%, b by 0.37% and c by −0.18%, and the angles too.", "The r²SCAN+rVV10 gap changes by −53 meV when squeezed and by +46 meV when stretched, so dE/d ln V is 2.46 eV and dE/dP is −317.1 meV per GPa.", "The least direct gap changes by −32 meV when squeezed and by +35 meV when stretched, so its dE/d ln V is 1.65 eV and its dE/dP is −213.3 meV per GPa."]}, "run_times": {"this_property": ["r²SCAN+rVV10 relaxation in a fixed cell, 9 runs (12 atoms, 108 k-points): from 9 s (1 step) to 45 s (6 steps) on 16 vCPUs (Intel Xeon), summing to 3.5 min.", "r²SCAN+rVV10 single point with band energies, 3 runs (12 atoms, 36 k-points): from 10 s (bands at 61 k-points) to 12 s (bands at 40 k-points) on 16 vCPUs (Intel Xeon), summing to 32 s.", "Together these used 64 vCPU-minutes."]}}